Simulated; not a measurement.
{"formula": "Sc3TiAl4", "space_group": "P4/mmm", "property": "optical response and colour of a metal", "method": {"name": "r²SCAN", "program": "dft", "known_error": "In our tests on 21 metals, its reflectance near 633 nm missed the measured one by 4 percentage points in the median, but by 19 to 28 in copper, TiN and AuAl₂, and in an earlier test by 38 in VN."}, "notes": ["The spectrum is that of independent particles, without local fields or spin–orbit coupling. The free electrons' damping isn't calculated, but taken as 0.1 eV. The transitions between bands are smeared by 0.1 eV, and their lifetimes, which would smooth peaks and dips, are left out.", "A reflectance is a flat surface's at normal incidence, and the colour is that of its mirror reflection in daylight. They and ε are means over polarisations. The film is free-standing and has that mean ε, and the sunlight is AM1.5G. The sphere is far smaller than the wavelength, and a value for a range is a mean over photon energy.", "These are the figures of the magnetic order that is given, and can change much with that order. The plasma energy and colour can be far off if the moments are false.", "The lowest plasmon is taken as the first energy at which ε₁ rises through zero with an ε₂ under 2, or under 5 if that zero is sharp. The strongest peak of energy loss can lie far higher. Over 8 eV ε₁ often grazes zero, so the plasmon can be many eV wide, and another zero could have counted. Its energy hasn't been tested against measurement.", "The remaining notes are on the crystal's structure and ground state.", "r²SCAN can give a metal moments that are too large, or that the real one lacks, and can choose the wrong order."], "caution": "The crystal's structure or ground state is in some doubt; see the notes after the results.", "structure": {"cell": {"a": 3.359, "c": 13.051}, "sites": [["Sc", "1a", 0, 0, 0], ["Sc", "2g", 0, 0, 0.2591], ["Ti", "1b", 0, 0, 0.5], ["Al", "2h", 0.5, 0.5, 0.1297], ["Al", "2h", 0.5, 0.5, 0.392]], "relaxed_in": "r²SCAN", "starting_structure": "a calculated one from the Alexandria database"}, "values": {"unscreened_plasma_energy_of_free_electrons_eV": 2.93, "least_unscreened_plasma_energy_over_polarisations_eV": 2.77, "polarisation_of_plasmon_and_onset": "none, as they are those of the mean ε", "lowest_plasmon_eV": 14.98, "interband_onset_eV": null, "reflectance_percent": {"450 nm": 54, "550 nm": 58, "633 nm": 59, "650 nm": 59}, "permittivity_at_633_nm": {"ε1": 0.06, "ε2": 28}, "interband_ε2": {"0.5 eV": 18, "0.75 eV": 20, "1 eV": 25, "1.25 eV": 27, "1.5 eV": 32, "2 eV": 27, "3 eV": 14, "5 eV": 5.5}, "colour_CIELAB": {"L*": 81, "a*": -1, "b*": 4, "C*": 4}, "sunlight_absorbed_by_an_opaque_piece_percent": 44, "daylight_through_a_10_nm_film_percent": 18, "width_of_hyperbolic_range_eV": 0.0, "absorption_of_a_small_sphere_in_water_um2_per_um3": {"400 to 700 nm": 14, "700 to 1350 nm": 3.5}, "mean_interband_ε2_from_800_to_2500_nm": 25}, "ground_state": {"method": "r²SCAN", "program": "dft", "energy_above_hull_meV_per_atom": 35, "magnetic_order": "ferromagnetic", "kind_of_order_is_decided_in_this_method": false}, "notes_on_the_results": {"notes": ["The free electrons' plasma energy is 2.93 eV (3.0 across c and 2.8 along c). The mean ε₁ first rises through zero at 0.52 eV, but with an ε₂ of 24 that is too damped to count as a plasmon. The lowest zero that is sharp, or has little loss, is the plasmon at 14.98 eV.", "Up to 8 eV, the mean ε₂ of the transitions between bands has local peaks of 33 at 1.6 eV and 12 at 6.4 eV. It is already over 1 at 0.3 eV, the lowest energy that is looked at, so no onset is given. A clear window, in which it stays under 1 just above the plasmon, is looked for only where the plasmon lies under 5 eV.", "At 633 nm, by axis, ε is 0.23 + 28i across c and −0.26 + 29i along c.", "Between 0.5 and 5 eV, a small sphere of it in water absorbs with its most prominent peak at 4.84 eV, where its cross-section for each volume is 80 μm² per μm³ and ε is −2.4 + 5.5i for the polarisation that absorbs most. The sphere's plasmon needs ε₁ near −3.5 and a small ε₂.", "From 4.99 eV to 5.22 eV, ε₁ is negative for one polarisation and positive for another, and that is the widest of several such stretches. But to count as hyperbolic it has to be larger in size than ε₂ in both, and no such range is 0.05 eV wide. Within that stretch it comes nearest at 5.14 eV, where ε is 0.43 + 6.2i across c and −0.34 + 5.0i along c.", "The remaining notes are on the crystal's structure and ground state.", "The magnetic order is undecided, since the lowest states are too close to rank with confidence."]}, "run_times": {"this_property": ["r²SCAN single point with independent-particle optics (8 atoms, 576 k-points, 288-point k-mesh for the optics, 94 bands, k·p interpolation between the k-points, spin-polarised): 1.9 min on 4 vCPUs (AMD EPYC)."]}}